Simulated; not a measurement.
{"formula": "Ca5In4Al", "space_group": "P4/mmm", "property": "Bader charges", "method": {"name": "r²SCAN, with Bader's analysis of the density", "program": "our DFT code", "known_error": "In our tests on over 100 crystals, our DFT code's and VASP's mean charges of an element differed by 0.01 e in the median, and by about 0.3 e at most, in perchlorates, where our DFT code's match a calculation with all the electrons."}, "notes": ["A Bader charge is not an oxidation state: in a salt it's usually smaller, and in an alloy it also counts how the atoms share the space.", "Our own script averages the atoms' charges, and gives any maximum of the density on a bond between two like atoms of a non-metal or metalloid to those atoms.", "Electrons between the atoms, as in an electride, count as an atom's unless the density has a maximum there."], "values": {"mean_charges_e": {"Ca": 1.3, "In": -1.3, "Al": -1.3}, "mean_basin_volumes_Å3": {"Ca": 15.5, "In": 40.7, "Al": 37.5}}, "structure": {"cell": {"a": 3.807, "c": 19.157}, "sites": [["Ca", "1a", 0, 0, 0], ["Ca", "2g", 0, 0, 0.2032], ["Ca", "2g", 0, 0, 0.4051], ["In", "2h", 0.5, 0.5, 0.101], ["In", "2h", 0.5, 0.5, 0.3055], ["Al", "1d", 0.5, 0.5, 0.5]], "relaxed_in": "r²SCAN", "starting_structure": "a calculated one from the Alexandria database"}, "ground_state": {"method": "r²SCAN", "program": "our DFT code", "energy_above_hull_meV_per_atom": 32, "magnetic_order": "none"}, "run_times": {"this_property": ["Our DFT code, r²SCAN single point with Bader charges (10 atoms, 324 k-points): 19 s on 4 vCPUs (AMD EPYC)."]}}